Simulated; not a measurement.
{"formula": "La3Rh2CuIn3", "space_group": "P-62m", "property": "optical response and colour of a metal", "method": {"name": "r²SCAN", "program": "dft", "known_error": "In our tests on 21 metals, its reflectance near 633 nm missed the measured one by 4 percentage points in the median, but by 19 to 28 in copper, TiN and AuAl₂, and in an earlier test by 38 in VN."}, "notes": ["The spectrum is that of independent particles, without local fields or spin–orbit coupling. The free electrons' damping isn't calculated, but taken as 0.1 eV. The transitions between bands are smeared by 0.1 eV, and their lifetimes, which would smooth peaks and dips, are left out.", "A reflectance is a flat surface's at normal incidence, and the colour is that of its mirror reflection in daylight. They and ε are means over polarisations. The film is free-standing and has that mean ε, and the sunlight is AM1.5G. The sphere is far smaller than the wavelength, and a value for a range is a mean over photon energy.", "r²SCAN misplaces the f levels of La, so the transitions from or to them are unreliable.", "The lowest plasmon is taken as the first energy at which ε₁ rises through zero with an ε₂ under 2, or under 5 if that zero is sharp. The strongest peak of energy loss can lie far higher. Over 8 eV ε₁ often grazes zero, so the plasmon can be many eV wide, and another zero could have counted. Its energy hasn't been tested against measurement."], "structure": {"cell": {"a": 7.586, "c": 4.178}, "sites": [["La", "3f", 0.4193, 0, 0], ["Rh", "2d", "1/3", "2/3", 0.5], ["Cu", "1a", 0, 0, 0], ["In", "3g", 0.7593, 0, 0.5]], "relaxed_in": "r²SCAN", "starting_structure": "a calculated one from the Open Quantum Materials Database"}, "values": {"unscreened_plasma_energy_of_free_electrons_eV": 3.55, "least_unscreened_plasma_energy_over_polarisations_eV": 2.52, "polarisation_of_plasmon_and_onset": "along c", "lowest_plasmon_eV": 12.2, "interband_onset_eV": null, "reflectance_percent": {"450 nm": 52, "550 nm": 55, "633 nm": 56, "650 nm": 57}, "permittivity_at_633_nm": {"ε1": -2.5, "ε2": 19}, "interband_ε2": {"0.5 eV": 70, "0.75 eV": 38, "1 eV": 28, "1.25 eV": 25, "1.5 eV": 27, "2 eV": 19, "3 eV": 14, "5 eV": 7.7}, "plasmonic_quality_−ε1/ε2_at_633_nm": 0.13, "colour_CIELAB": {"L*": 79, "a*": 0, "b*": 3, "C*": 3}, "sunlight_absorbed_by_an_opaque_piece_percent": 41, "daylight_through_a_10_nm_film_percent": 24, "width_of_hyperbolic_range_eV": 0.0, "absorption_of_a_small_sphere_in_water_um2_per_um3": {"400 to 700 nm": 16, "700 to 1350 nm": 5.3}, "mean_interband_ε2_from_800_to_2500_nm": 34}, "ground_state": {"method": "r²SCAN", "program": "dft", "energy_above_hull_meV_per_atom": 0, "magnetic_order": "none"}, "notes_on_the_results": {"notes": ["The free electrons' plasma energy is 3.55 eV (2.5 across c and 5.0 along c). The plasmon is given for light polarised along c, where the crystal conducts best. That polarisation's ε₁ first rises through zero at 1.12 eV, but with an ε₂ of 14 that is too damped to count as a plasmon. The lowest zero that is sharp, or has little loss, is the plasmon at 12.20 eV.", "For light polarised along c, the ε₂ of the transitions between bands is already over 1 at 0.3 eV, the lowest energy that is looked at, so no onset is given. A clear window, in which it stays under 1 just above the plasmon, is looked for only where the plasmon lies under 5 eV.", "At 633 nm, depending on the polarisation, it reflects 57% across c and 54% along c, a contrast of 3 points.", "The absorption of a small sphere of it in water has no strong, clear peak between 0.5 and 5 eV, but rises to 69 μm² per μm³ by 5 eV. The sphere's plasmon needs ε₁ near −3.5 and a small ε₂.", "From 3.77 eV to 4.21 eV, ε₁ is negative for one polarisation and positive for another, and that is the widest of several such stretches. But to count as hyperbolic it has to be larger in size than ε₂ in both, and no such range is 0.05 eV wide. Within that stretch it comes nearest at 4.00 eV, where ε is −2.5 + 10i across c and 0.86 + 9.9i along c."]}, "run_times": {"this_property": ["r²SCAN single point with independent-particle optics (9 atoms, 396 k-points, 169 bands, k·p interpolation between the k-points): 2.1 min on 4 vCPUs (AMD EPYC)."]}}